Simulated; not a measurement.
{"property": "energy of a planar fault", "host": "Be", "host_structure": "hcp", "fault": "I2 stacking fault on (0 0 0 1)", "series": ["The I2 stacking fault on (0 0 0 1) in hcp crystals", "Planar faults in hcp Be"], "definition": "The energy is the excess over the perfect crystal, for each unit of the fault's area.", "method": "r²SCAN, with plane waves and PAW, in a periodic cell of 14 atoms with no vacuum, and one fault in its 25 Å. The stacking defines the structure, so none was searched for. The atoms and the cell relaxed along the normal, keeping the threefold symmetry. The plane waves faded out smoothly about a cutoff of 300 eV, with Gaussian smearing of 0.2 eV, and energies are taken to zero width. The k-mesh was 49×49×5 (generalised), shifted off Γ. The DFT code's search for lower electronic states ran on each final structure, and included magnetic ones. PBEsol, RPBE and LDA repeated it as single points on r²SCAN's structures, at 300, 300 and 300 eV. The structures were scaled by 0.997 for PBEsol, 1.008 for RPBE and 0.984 for LDA, which brings the pure host to that functional's own volume. There is no spin–orbit coupling, and no vibration or temperature. Neighbours are listed out to 2.70 Å, or to 1.22 times the nearest one's distance if that is more.", "known_errors": "Against measured intrinsic faults in eight fcc metals, three of them from compilations, the median error was 7% (11 mJ/m²) in r²SCAN, 9% in PBEsol and 21% in RPBE. Other stackings weren't checked, nor any hcp metal but Co. Cells half as long again moved 14 faults' energies by 1.2 mJ/m² (0.5%) on average, and at most by 9 (2.5%). A metal's expansion is an estimate, corrected by its leftover stress and a guessed stiffness, and can differ by 0.05 Å from its relaxed structure's.", "fault_energy_mJ_per_m2": {"r2SCAN": 531, "PBEsol": 501, "RPBE": 507, "LDA": 499}, "agreement": "The methods agree on the sign. They span 32, or 6% of their mean size.", "at_the_fault_r2SCAN": {"energy_for_each_cell_of_the_plane_meV": 146.8, "area_of_that_cell_ang2": 4.43, "expansion_along_the_normal_ang": 0.06, "before_relaxing_mJ_per_m2": 559, "layers_by_cubic_or_hexagonal_stacking": "hhhhhhcchhhhhh", "nearest_inequivalent_atoms": [{"element": "Be", "height_ang": -4.5, "stacking": "hexagonal", "neighbours_ang": "3 Be at 2.205, 3 Be at 2.210, 6 Be at 2.262"}, {"element": "Be", "height_ang": -2.72, "stacking": "hexagonal", "neighbours_ang": "3 Be at 2.205, 3 Be at 2.226, 6 Be at 2.262"}, {"element": "Be", "height_ang": -0.92, "stacking": "cubic", "neighbours_ang": "3 Be at 2.226, 3 Be at 2.252, 6 Be at 2.262"}]}, "perfect_crystal_r2SCAN": {"space_group": "P6_3/mmc (194)", "unstrained_cell_to_which_the_indices_refer": {"a_ang": 2.262, "b_ang": 2.262, "c_ang": 3.57, "alpha": 90.0, "beta": 90.0, "gamma": 120.0}, "bulk_modulus_at_fixed_shape_and_sites_GPa": 125, "atoms": [{"element": "Be", "neighbours_ang": "6 Be at 2.211, 6 Be at 2.262"}]}, "structure_r2SCAN": {"space_group": "R-3m (166)", "cell_ang": [[2.262, 0.0, 0.0], [1.131, 1.959, 0.0], [-1.131, -0.653, 25.05]], "atoms_ang": ["Be 0.000 0.000 -0.032", "Be 2.262 1.306 1.753", "Be 0.000 0.000 3.537", "Be 2.262 1.306 5.321", "Be 0.000 0.000 7.104", "Be 2.262 1.306 8.881", "Be 0.000 0.000 10.684", "Be 1.131 0.653 12.518", "Be 2.262 1.306 14.321", "Be 1.131 0.653 16.098", "Be 2.262 1.306 17.881", "Be 1.131 0.653 19.665", "Be 2.262 1.306 21.449", "Be 1.131 0.653 23.234"]}, "run_times": ["r²SCAN relaxation of the perfect crystal, in the DFT code (2 atoms): 10 s on 8 vCPUs (AMD EPYC).", "r²SCAN relaxation of a fault, with single points of it and of the perfect crystal, in the DFT code (14 atoms): 105 s on 16 vCPUs (Intel Xeon 6975P-C).", "PBEsol search for the perfect crystal's volume, in the DFT code (2 atoms): 5 s on 8 vCPUs (AMD EPYC).", "PBEsol single points on r²SCAN's structures, in the DFT code (14 atoms): 35 s on 16 vCPUs (AMD EPYC 9755).", "RPBE search for the perfect crystal's volume, in the DFT code (2 atoms): 5 s on 8 vCPUs (AMD EPYC).", "RPBE single points on r²SCAN's structures, in the DFT code (14 atoms): 33 s on 16 vCPUs (Intel Xeon 6975P-C).", "LDA search for the perfect crystal's volume, in the DFT code (2 atoms): 4 s on 8 vCPUs (AMD EPYC).", "LDA single points on r²SCAN's structures, in the DFT code (14 atoms): 30 s on 16 vCPUs (AMD EPYC 9755)."]}